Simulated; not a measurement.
{"formula": "GaS", "space_group": "P6_3/mmc", "property": "relaxed structure and ground state", "method": {"name": "RPBE", "program": "dft", "in_general": "The crystal is relaxed with density functional theory in a plane-wave PAW code, using RPBE, a GGA functional, with spin. DFT starts from a learned potential's guess (PET-MAD or PET-OMat) where that lies near the starting structure, and from the starting structure too where the guess goes far. A few collinear magnetic orders are tried wherever a moment survives, and the relaxation keeps the starting symmetry unless such an order lowers it. All this is at 0 K, for perfectly ordered crystals, without zero-point energy, spin–orbit coupling, a Hubbard U or long-range dispersion forces."}, "caution": "Some of these results are doubtful; see the notes after them.", "values": {"volume_Å3_per_atom": 28.15, "density_g_per_cm3": 3.0, "formation_energy_eV_per_atom": -0.639, "band_gap_eV": 2.03, "least_direct_gap_eV": 2.09, "magnetic_order": "none"}, "structure": {"cell": {"a": 3.676, "c": 19.245}, "sites": [["Ga", "4f", "1/3", "2/3", 0.1851], ["S", "4f", "1/3", "2/3", 0.629]], "relaxed_in": "RPBE", "starting_structure": "a measured one from the Crystallography Open Database", "before_relaxation": {"space_group": "P6_3/mmc", "cell": {"a": 3.585, "c": 15.5}, "sites": [["Ga", "4f", "1/3", "2/3", 0.17], ["S", "4f", "1/3", "2/3", 0.6]]}}, "measured": ["Measured at an unlisted temperature: a = 3.585 Å and c = 15.500 Å (Wyckoff, Crystal Structures, volume 1, 1963; COD 9008966). The relaxed volume is 30.5% larger. In the measured cell, the relaxed fractional coordinates put every atom within 0.45 Å of its measured place."], "notes_on_the_results": {"notes": ["Relaxed GaS: space group P6_3/mmc, 8 atoms in the primitive cell, 28.15 Å³ per atom, 3.00 g/cm³", "Neighbours: Ga has 3 S at 2.38 Å and 1 Ga at 2.50 Å [GaS₃, with angles of 101°]. S has 3 Ga at 2.38 Å.", "The strongest bonds, judged by their lengths, form layers, and the shortest contact between those is S–S at 5.40 Å.", "DFT ends in this structure from a learned potential's guess, which lay near the starting structure.", "Formation energy: −0.639 eV per atom, from α-Ga (space group Cmce) and orthorhombic S₈ (space group Fddd).", "Magnetism: no moments survive from a start with parallel spins.", "Band gap (RPBE): 2.03 eV, indirect, from a point near k = (0.07, 0.07, 0) to Γ. At their nearest, the two edges' k-points lie 0.24 Å⁻¹ apart. The least direct gap is 2.09 eV, at Γ. Here k is in the reciprocal axes of the conventional cell."], "on_the_method": {"caveats": ["Its layers, chains or molecules are all but unbound in this functional, so its volume probably depends on where the relaxation stopped."]}}, "run_times": {"this_calculation": ["RPBE single point (8 atoms, 98 k-points, spin-polarised): 8 s on 4 vCPUs (Intel Xeon).", "RPBE relaxation, 3 runs (8 atoms): from 9 s (72 k-points, 4 steps) to 49 s (98 k-points, 15 steps) on 4 vCPUs (Intel Xeon), summing to 74 s.", "RPBE single point with band energies, 2 runs (8 atoms, 72 k-points): 3 s (bands at 11 k-points) and 7 s (bands at 57 k-points) on 4 vCPUs (Intel Xeon).", "Together these used 6.1 vCPU-minutes."]}}